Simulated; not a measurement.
{"formula": "CuBS2", "space_group": "I-42d", "property": "point defect", "of": {"defect": "S on B's site"}, "method": {"name": "HSE06 supercell at one k-point, with the atoms held where r²SCAN left them after a search in PBEsol, and corrected for its size", "program": "VASP 6.6.1, with our DFT code for the band gap and the permittivities, and pydefect 0.10.1 for the correction", "known_error": "This sort of defect wasn't checked systematically, but donors' levels deeper than 0.1 eV were 0.3 eV from measured ones on average, and anion vacancies' 0.5 eV."}, "notes": ["Charges from +3 to −3 were calculated, in a supercell of 64 atoms whose images lie 10.0 Å apart. There, at one mean-value k-point, away from Γ, VASP relaxed 23 defect structures with PBEsol, and then, with r²SCAN, the best at each charge that the defect held. A relaxation stops, often at its first step in the second functional, once it is predicted to gain under 4 meV more in the first or 8 meV in the second, and that gain is counted. One that runs out of steps may have up to 50 meV left. The size correction (after Kumagai and Oba) uses a static permittivity of 9.0 to 9.2 by axis.", "Each charge's spin was chosen in PBEsol, at a k-point that splits degenerate levels, so a higher one may be the true one. Only the nearest neighbours are listed, so longer bonds may be left out.", "The remaining notes are on the crystal's structure and ground state.", "r²SCAN puts Cu's and Ag's filled d levels too high, so such a compound's gap is typically 0.6 to 1.1 eV too narrow, and can close."], "caution": "Some of these results are doubtful; see the notes after them.", "values": {"host_band_gap_eV": 2.77, "stable_charges": [0, -1, -2, -3], "further_charges_may_be_stable": true, "transition_levels": [{"charges": "0/-1", "above_valence_band_eV": 1.09, "below_conduction_band_eV": 1.67}, {"charges": "-1/-2", "above_valence_band_eV": 2.09, "below_conduction_band_eV": 0.67}, {"charges": "-2/-3", "above_valence_band_eV": 2.37, "below_conduction_band_eV": 0.39}]}, "structure": {"cell": {"a": 4.988, "c": 9.042}, "sites": [["Cu", "4a", 0, 0, 0], ["B", "4b", 0, 0, 0.5], ["S", "8d", 0.303, 0.25, 0.125]], "relaxed_in": "r²SCAN", "starting_structure": "a calculated one from the Materials Project"}, "ground_state": {"method": "r²SCAN", "program": "our DFT code", "energy_above_hull_meV_per_atom": 0, "magnetic_order": "none"}, "notes_on_the_results": {"notes": ["VASP then ran HSE06 on five of the defect's structures and on the perfect cell, with the atoms held. Those are the states that were stable in r²SCAN or might become so, and the hybrid hasn't tested any other charge. The valence-band top is the perfect cell's highest level, moved by r²SCAN's step from its k-point to the true top, and the gap of 2.8 eV is HSE06's by our DFT code.", "A charge of +1 isn't counted, since its last carriers may belong to the host, and stay near the defect only in so small a cell. But it may be a real state of the defect.", "As the Fermi level rises through the gap, the defect's charge seems to go from +1 to 0, then −1, then −2, then −3. (+1/0) isn't settled, and came out 0.12 eV above the valence-band top and 2.65 eV below the conduction-band bottom. (0/−1) lies 1.09 eV above the valence-band top and 1.67 eV below the conduction-band bottom. (−1/−2) lies 2.09 eV above the valence-band top and 0.67 eV below the conduction-band bottom. (−2/−3) lies 2.37 eV above the valence-band top and 0.39 eV below the conduction-band bottom.", "Counting from the valence-band top, the study from r²SCAN's energies, in the same gap, has (0/−1) at 1.42 eV; (−1/−2) at 2.04 eV; (−2/−3) at 2.52 eV.", "At a charge of +1, with two unpaired electrons and 61% of the atoms' spin on four S and two Cu, it has 3 S at 2.11 to 2.30 Å, where B had 4 S at 1.95 Å, and lies 0.8 Å off the site. At a charge of 0, with one unpaired electron and 54% of the atoms' spin on three S, it has 3 S at 2.13 to 2.34 Å, where B had 4 S at 1.95 Å, and lies 0.8 Å off the site. At a charge of −1, it has 3 S at 2.12 to 2.31 Å, where B had 4 S at 1.95 Å, and lies 0.8 Å off the site. At a charge of −2, with one unpaired electron and 40% of the atoms' spin on one S, it has 2 S at 2.03 to 2.43 Å and 1 Cu at 2.20 Å, where B had 4 S at 1.95 Å, and lies 1.1 Å off the site, and one S atom has moved 0.9 Å away from the defect's site. At a charge of −3, it has 2 S at 2.03 to 2.47 Å and 2 Cu at 2.22 to 2.45 Å, where B had 4 S at 1.95 Å, and lies 1.2 Å off the site, and one S atom has moved 1.1 Å away from the defect's site.", "HSE06 often makes so wide a gap too narrow, by a few tenths of an eV or, in the widest, by over 2 eV, so levels may lie further from one edge or both than is given, and one just inside the true gap may be missed."]}, "run_times": {"this_property": ["Our DFT code, r²SCAN single point (8 atoms, 75 k-points): 4 s on 4 vCPUs (AMD EPYC).", "Our DFT code, HSE06 single point with band energies (8 atoms, 75 k-points, bands at 2 k-points): 20 s on 16 vCPUs (AMD EPYC).", "Our DFT code, r²SCAN single point with band energies (8 atoms, 6×6×6 k-mesh, bands at 4 k-points): 6 s on 4 vCPUs (AMD EPYC).", "Our DFT code, r²SCAN DFPT Γ-point phonons, permittivity and Born charges with their ground state (8 atoms, 128 k-points, 128-point k-mesh for the density and further k-points of its own for the field's response): 12 s on 16 vCPUs (AMD EPYC).", "pydefect, finite-size charge corrections, 30 runs: 2 to 3 s each on 4 vCPUs (AMD EPYC), summing to 68 s.", "Its runs, timed or not, include those on the perfect crystal, and the semilocal search for the defect's structures."]}}